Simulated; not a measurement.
{"formula": "Cd3In2Se6", "space_group": "R3", "property": "electric field gradients and quadrupole couplings", "method": {"name": "r²SCAN+rVV10", "program": "dft", "known_error": "In our tests on 74 crystals, 83 quadrupole couplings of various elements lay typically 10% from the measured ones, and within 25% four times in five, though small ones can be far off."}, "notes": ["The gradients are for atoms at rest. Vzz is the tensor's principal value of largest size. A coupling is the size of eQVzz/h, for the isotope's tabulated quadrupole moment Q (Stone, IAEA, INDC(NDS)-0833, 2021). A site's number counts its element's sites in the structure's order.", "Spin–orbit coupling is left out, which can move the gradients at and beside In. In our tests it moved some heavy elements' by next to nothing, and Bi's in Bi₂Se₃ by over half.", "The remaining notes are on the crystal's structure and ground state.", "The gap in r²SCAN+rVV10 is typically 20 to 30% too narrow, by our tests."], "structure": {"cell": {"a": 7.308, "c": 20.548}, "sites": [["Cd", "9b", 0.0021, 0.3068, 0], ["In", "3a", 0, 0, 0.1659], ["In", "3a", 0, 0, 0.4987], ["Se", "3a", 0, 0, 0.2927], ["Se", "3a", 0, 0, 0.6258], ["Se", "3a", 0, 0, 0.9389], ["Se", "9b", 0.0156, 0.3498, 0.4617]], "relaxed_in": "r²SCAN+rVV10", "starting_structure": "a calculated one from the Materials Project"}, "values": {"sites": {"Cd": {"Vzz_1e21_V_per_m2": -7.84, "asymmetry": 0.28}, "In1": {"Vzz_1e21_V_per_m2": 1.41, "asymmetry": 0.0, "Vzz_axis": "along c (towards a neighbouring Se)", "isotope": "115In", "quadrupole_coupling_size_MHz": 26.3, "highest_NQR_line_MHz": 4.39}, "In2": {"Vzz_1e21_V_per_m2": 0.65, "asymmetry": 0.0, "Vzz_axis": "along c (towards a neighbouring Se)", "isotope": "115In", "quadrupole_coupling_size_MHz": 12.1, "highest_NQR_line_MHz": 2.01}, "Se1": {"Vzz_1e21_V_per_m2": 11.7, "asymmetry": 0.0}, "Se2": {"Vzz_1e21_V_per_m2": 12.4, "asymmetry": 0.0}, "Se3": {"Vzz_1e21_V_per_m2": -2.56, "asymmetry": 0.0}, "Se4": {"Vzz_1e21_V_per_m2": -16.7, "asymmetry": 0.67}}}, "ground_state": {"method": "r²SCAN+rVV10", "program": "dft", "energy_above_hull_meV_per_atom": 21, "magnetic_order": "none"}, "notes_on_the_results": {"notes": ["By Löwdin's projections, In1's p orbital along the axis of Vzz holds 0.54 electrons, and the two across it 0.52 each on average; In2's p orbital along the axis of Vzz holds 0.53 electrons, and the two across it 0.52 each on average. These counts move charge from anions to cations, so they compare only between sites with like neighbours, and to about 0.03 electron. In our tests an imbalance of under 0.2 electron followed the gradient poorly."]}, "run_times": {"this_property": ["r²SCAN+rVV10 single point with electric field gradients (11 atoms, 5×5×5 k-mesh): 45 s on 4 vCPUs (Intel Xeon).", "r²SCAN+rVV10 single point (11 atoms, 5×5×5 k-mesh): 60 s on 4 vCPUs (Intel Xeon).", "Together these used 7.0 vCPU-minutes."]}}